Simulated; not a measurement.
{"formula": "FeNi", "space_group": "Cm", "property": "magnetocrystalline anisotropy and orbital moments", "method": {"name": "r²SCAN with spin–orbit coupling, in the projected form, by second variation, summed by tetrahedra, without the spins' canting", "program": "dft", "known_error": "On 20 ferromagnetic metals in our tests, given their measured structures and orders, it had the measured easy direction for 16 and the anisotropy constant within a factor of two for 10, but another order can reverse its sign. r²SCAN has no unique form for spins that can tilt. On 60 random magnets with small cells, in the DFT code but with smearing, older PAW data and coarser k-meshes, the spin–orbit part in its multicollinear form, which we trust less, differed from the projected form's by a median of 21%, and had the other sign for 6."}, "notes": ["The anisotropy field is 2K/M, the magnetic hardness is √(K/μ₀M²), and the bound on the energy product is for a coercivity as large as that field.", "The anisotropy is for 0 K, and includes the dipolar energy. We haven't tested the orbital moments against measurements.", "An element's sites are numbered as they come in the structure.", "The remaining notes are on the crystal's structure and ground state.", "r²SCAN puts the magnetic metals Cr, Fe and Co too low in energy beside many of their compounds, so one that has been made can seem unstable, most of all where that element is among its competing phases.", "r²SCAN can give a metal moments that are too large, or that the real one lacks, and can choose the wrong order."], "caution": "The crystal's structure or ground state is in some doubt; see the notes after the results.", "structure": {"cell": {"a": 9.415, "b": 2.54, "c": 5.909, "beta": 106.93}, "sites": [["Fe", "2a", 0, 0, 0], ["Fe", "2a", 0.0505, 0, 0.5875], ["Fe", "2a", 0.3688, 0, 0.2666], ["Ni", "2a", 0.3337, 0, 0.6665], ["Ni", "2a", 0.6601, 0, 0.3279], ["Ni", "2a", 0.7146, 0, 0.9265]], "relaxed_in": "r²SCAN", "starting_structure": "a calculated one from the Alexandria database"}, "values": {"anisotropy_constant_MJ_per_m3": 0.52, "anisotropy_energy_meV_per_magnetic_atom": 0.036, "easy_axis": "b", "hard_axis": "[1 0 0.63]", "direction_is_clear_of_the_k_point_error": true, "anisotropy_field_T": 0.7, "magnetic_hardness_parameter": 0.43, "bound_on_the_energy_product_kJ_per_m3": 646, "spin_magnetisation_T": 1.86, "orbital_moments_μB": {"spins along b": {"Fe1": 0.05, "Fe2": 0.05, "Fe3": 0.049, "Ni1": 0.052, "Ni2": 0.047, "Ni3": 0.051}, "spins along [−0.07 0 1]": {"Fe1": 0.055, "Fe2": 0.053, "Fe3": 0.052, "Ni1": 0.051, "Ni2": 0.048, "Ni3": 0.05}}}, "measured": ["Measured on FeNi (L1_0, P4/mmm): magnetic anisotropy constant 1.3 MJ/m³ (298 K).", "Measured on FeNi (L1_0, P4/mmm): magnetic anisotropy constant 1.3 MJ/m³ (uniaxial Ku, partially ordered, order parameter 0.4).", "Measured on Ni50Fe50 (Fm-3m): saturation magnetisation 1.596 T (298 K).", "Measured on Fe50Ni50 (Fm-3m): saturation magnetisation 1.6 T (300 K, saturation flux density, quasi-static)."], "ground_state": {"method": "r²SCAN", "program": "dft", "energy_above_hull_meV_per_atom": 76, "magnetic_order": "ferromagnetic"}, "notes_on_the_results": {"notes": ["Spin–orbit coupling is added to the collinear state by second variation. In r²SCAN the spin moments within atomic spheres are Fe1 3.01, Fe2 2.98, Fe3 2.94, Ni1 0.77, Ni2 0.82, Ni3 0.84 μB. The magnetic atoms are taken to be those of Fe1, Fe2, Fe3, Ni1, Ni2 and Ni3.", "The easiest direction is b. Spins along [−0.07 0 1] cost 0.0363 meV per magnetic atom more, and along [1 0 0.63], the hardest, 0.0642. The barrier between the first two is K = 0.52 MJ/m³, to within about 0.05 from the k-points and how they are summed.", "In meV per magnetic atom, the energy along [−0.07 0 1] less that along b is made of +0.0276 from spin–orbit coupling in second variation with smearing, +0.0008 from removing the smearing and +0.0079 from the dipolar fields between the atoms (without a sample's shape). Half the change in each element's spin–orbit energy is Fe −0.0162, Ni +0.0440. That splits what two elements cause together equally between them, and would add up to the first part if second order were exact.", "Orbital moments are means over a site's atoms, projected on orthogonalised (Löwdin) atomic orbitals, in second variation, and positive where parallel to the atom's spin.", "The dipolar part is summed over the spin density of the run without spin–orbit coupling. It leaves out each atom's field on itself, taking an atom to be all the points that lie nearest to it. With touching spheres as the atoms, it would be +0.0077 meV per magnetic atom, in place of +0.0079.", "In its projected form, r²SCAN sees the spin density only along the direction that is being tested, so a tilt of the spins away from that direction has no exchange field. Symmetry lets the spins cant when they lie along some of these directions. The projected form leaves out the energy of that canting, which can exceed the whole anisotropy, and reverse its sign.", "The finest k-mesh has 5,120 points. The directions' energies are summed on it by tetrahedra, which have no smearing but converge more slowly with the k-mesh. The density, the spin and orbital moments and the elements' shares have a Gaussian smearing of 0.1 eV. The PAW data and the cutoff, of 561 eV, are the defaults of the DFT code.", "The remaining notes are on the crystal's structure and ground state.", "The crystal lies 76 meV per atom above another structure of this formula, a measured one (COD 9010017) in space group P4/mmm."]}, "run_times": {"this_property": ["r²SCAN single point (6 atoms, 640 k-points, spin-polarised): 55 s on 4 vCPUs (Intel Xeon).", "NumPy and SciPy, dipolar sum over the spin density: 4 s on 4 vCPUs (Intel Xeon).", "r²SCAN single point with force-theorem magnetic anisotropy, continued from the converged state (6 atoms, 640 k-points, 5,120-point k-mesh for the non-self-consistent bands, spin-polarised): 11 min on 4 vCPUs (Intel Xeon).", "Together these used 49 vCPU-minutes."]}}